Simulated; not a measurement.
{"series": "on several surfaces: first SiH₂(NEt₂)₂ binds at X–H and loses NEt₂ as HNEt₂; and in this step the grafted group loses NEt₂ as HNEt₂ to another X–H", "what_changes": "the surface", "about": "These values are gathered from the members' own records, and the series may have further members that aren't given here. A pair of members is compared in the methods that have both. The methods disagree on it if two put it in opposite orders, each by more than any stated margin, and it's otherwise too close to tell if one is within that margin. Signs are counted likewise. A percentage is null where the mean size is within the margin. Agreement between methods doesn't show that they're right.", "quantities": [{"quantity": "the barrier from the lowest earlier minimum on the surface to the saddle, in eV", "methods_and_checks": [{"for": ["amorphous InGaZnO₄ with 6.9 OH per nm²", "hydroxylated α-Al₂O₃(0001), with 15.3 bridging OH per nm²"], "about": "Plane-wave PAW DFT on slabs in the DFT code, with no zero-point terms. A learned potential proposed the structures, r²SCAN+rVV10 converged them, and any other method is a single point on those. This sort of step missed our check against measurements. Against 4 measured apparent activation energies, of silanes with silica's OH and of water with Al–CH₃, with zero-point terms added, r²SCAN+rVV10 was off by 0.27 eV on average (31% of their mean size), and too low in 2. On the same structures the error was 0.26 eV (30%) in HSE06-D3(BJ), 0.28 eV (33%) in rev-vdW-DF2, 0.48 eV (56%) in RPBE. Of 5 differences over 0.3 eV between those cases, r²SCAN+rVV10 had the right sign in 3, and was off by 0.45 eV (55%) on average. One reference was measured in supercritical CO₂, and one is our slope through two measured rates. No barrier of a metal precursor, or on a nitride, was checked. As a rough test of energies, one molecule's ligand exchanges in r²SCAN+rVV10 released this share of a whole cycle's measured heat, which includes the film's condensation: 72% for Al₂O₃. RPBE has no dispersion term, so can put a state that dispersion binds, as it does a large adsorbed molecule, far too high. The methods' agreement is therefore also counted without it."}, {"for": ["amorphous SiO₂ with 4.1 OH per nm²", "β-Si₃N₄(0001) with 6.0 NH₂ and 6.0 NH per nm²"], "about": "Plane-wave PAW DFT on slabs in the DFT code, with no zero-point terms. A learned potential proposed the structures, r²SCAN+rVV10 converged them, and any other method is a single point on those. This sort of step missed our check against measurements. Against 4 measured apparent activation energies, of silanes with silica's OH and of water with Al–CH₃, with zero-point terms added, r²SCAN+rVV10 was off by 0.27 eV on average (31% of their mean size), and too low in 2. On the same structures the error was 0.26 eV (30%) in HSE06-D3(BJ), 0.28 eV (33%) in rev-vdW-DF2, 0.48 eV (56%) in RPBE. Of 5 differences over 0.3 eV between those cases, r²SCAN+rVV10 had the right sign in 3, and was off by 0.45 eV (55%) on average. One reference was measured in supercritical CO₂, and one is our slope through two measured rates. No barrier of a metal precursor, or on a nitride, was checked. As a rough test of energies, one molecule's ligand exchanges in r²SCAN+rVV10 released this share of a whole cycle's measured heat, which includes the film's condensation: 72% for Al₂O₃. RPBE has no dispersion term, so can put a state that dispersion binds, as it does a large adsorbed molecule, far too high. The methods' agreement is therefore also counted without it. A value “on a cluster” is a hybrid's on the slab, corrected to the named method on a cluster that is cut from it, and so isn't independent of that hybrid's."}], "members": [{"member": "amorphous InGaZnO₄ with 6.9 OH per nm²", "note": "Its own record lists a doubt. Its step draws two distant sites together, and its energies may be far lower at a closer pair. Its largest rise ends at a product far above its lowest. It lies at whichever site of one amorphous patch its own search chose, so a difference from another member can be that of their sites.", "r²SCAN+rVV10": 0.83, "HSE06-D3(BJ)": 0.87, "rev-vdW-DF2": 0.74, "RPBE": 0.87, "ωB97M-V": 0.87}, {"member": "amorphous SiO₂ with 4.1 OH per nm²", "note": "Its own record lists a doubt. Its step draws two distant sites together, and its energies may be far lower at a closer pair. Its first exchange was kept to paired silanols, and so may be at another site than that exchange's own record has. It lies at whichever site of one amorphous patch its own search chose, so a difference from another member can be that of their sites.", "r²SCAN+rVV10": 0.5, "CCSD(T) on a cluster": 0.57, "HSE06-D3(BJ)": 0.61, "rev-vdW-DF2": 0.52, "RPBE": 0.53, "ωB97M-V": 0.54}, {"member": "hydroxylated α-Al₂O₃(0001), with 15.3 bridging OH per nm²", "note": "Its own record lists a doubt.", "r²SCAN+rVV10": 0.81, "HSE06-D3(BJ)": 0.81, "rev-vdW-DF2": 0.76, "RPBE": 1.02, "ωB97M-V": 0.92}, {"member": "β-Si₃N₄(0001) with 6.0 NH₂ and 6.0 NH per nm²", "r²SCAN+rVV10": 1.9, "CCSD(T) on a cluster": 2.03, "HSE06-D3(BJ)": 1.83, "rev-vdW-DF2": 1.86, "RPBE": 2.34, "ωB97M-V": 2.04}], "agreement": {"margin": 0.03, "all methods but RPBE and CCSD(T) on a cluster": {"on_each_member's_sign": {"agree": 4, "disagree": 0}, "on_each_pair's_order": {"agree": 5, "disagree": 1}}, "all methods": {"on_each_member's_sign": {"agree": 4, "disagree": 0}, "on_each_pair's_order": {"agree": 5, "disagree": 1}}, "HSE06-D3(BJ) against r²SCAN+rVV10": {"on_each_member's_sign": {"agree": 4, "disagree": 0}, "on_each_pair's_order": {"agree": 5, "disagree": 0, "too_close_to_tell": 1}, "mean_difference": 0.02, "mean_absolute_difference_as_percent_of_the_mean_size": 5.4, "mean_absolute_difference_in_changes_between_members_as_percent_of_their_mean_size": 13.7}, "rev-vdW-DF2 against r²SCAN+rVV10": {"on_each_member's_sign": {"agree": 4, "disagree": 0}, "on_each_pair's_order": {"agree": 5, "disagree": 0, "too_close_to_tell": 1}, "mean_difference": -0.04, "mean_absolute_difference_as_percent_of_the_mean_size": 5.0, "mean_absolute_difference_in_changes_between_members_as_percent_of_their_mean_size": 8.1}, "ωB97M-V against r²SCAN+rVV10": {"on_each_member's_sign": {"agree": 4, "disagree": 0}, "on_each_pair's_order": {"agree": 5, "disagree": 0, "too_close_to_tell": 1}, "mean_difference": 0.0825, "mean_absolute_difference_as_percent_of_the_mean_size": 8.2, "mean_absolute_difference_in_changes_between_members_as_percent_of_their_mean_size": 8.8}, "RPBE against r²SCAN+rVV10": {"on_each_member's_sign": {"agree": 4, "disagree": 0}, "on_each_pair's_order": {"agree": 5, "disagree": 0, "too_close_to_tell": 1}, "mean_difference": 0.18, "mean_absolute_difference_as_percent_of_the_mean_size": 17.8, "mean_absolute_difference_in_changes_between_members_as_percent_of_their_mean_size": 33.2}, "CCSD(T) on a cluster against r²SCAN+rVV10": {"on_each_member's_sign": {"agree": 2, "disagree": 0}, "on_each_pair's_order": {"agree": 1, "disagree": 0}, "mean_difference": 0.1, "mean_absolute_difference_as_percent_of_the_mean_size": 8.3, "mean_absolute_difference_in_changes_between_members_as_percent_of_their_mean_size": 4.3}}}, {"quantity": "the largest rise on the whole way from the reactants to the products, any desorption included, in eV", "methods_and_checks": [{"for": ["amorphous InGaZnO₄ with 6.9 OH per nm²", "hydroxylated α-Al₂O₃(0001), with 15.3 bridging OH per nm²"], "about": "Plane-wave PAW DFT on slabs in the DFT code, with no zero-point terms. A learned potential proposed the structures, r²SCAN+rVV10 converged them, and any other method is a single point on those. This sort of step missed our check against measurements. Against 4 measured apparent activation energies, of silanes with silica's OH and of water with Al–CH₃, with zero-point terms added, r²SCAN+rVV10 was off by 0.27 eV on average (31% of their mean size), and too low in 2. On the same structures the error was 0.26 eV (30%) in HSE06-D3(BJ), 0.28 eV (33%) in rev-vdW-DF2, 0.48 eV (56%) in RPBE. Of 5 differences over 0.3 eV between those cases, r²SCAN+rVV10 had the right sign in 3, and was off by 0.45 eV (55%) on average. One reference was measured in supercritical CO₂, and one is our slope through two measured rates. No barrier of a metal precursor, or on a nitride, was checked. As a rough test of energies, one molecule's ligand exchanges in r²SCAN+rVV10 released this share of a whole cycle's measured heat, which includes the film's condensation: 72% for Al₂O₃. RPBE has no dispersion term, so can put a state that dispersion binds, as it does a large adsorbed molecule, far too high. The methods' agreement is therefore also counted without it."}, {"for": ["amorphous SiO₂ with 4.1 OH per nm²", "β-Si₃N₄(0001) with 6.0 NH₂ and 6.0 NH per nm²"], "about": "Plane-wave PAW DFT on slabs in the DFT code, with no zero-point terms. A learned potential proposed the structures, r²SCAN+rVV10 converged them, and any other method is a single point on those. This sort of step missed our check against measurements. Against 4 measured apparent activation energies, of silanes with silica's OH and of water with Al–CH₃, with zero-point terms added, r²SCAN+rVV10 was off by 0.27 eV on average (31% of their mean size), and too low in 2. On the same structures the error was 0.26 eV (30%) in HSE06-D3(BJ), 0.28 eV (33%) in rev-vdW-DF2, 0.48 eV (56%) in RPBE. Of 5 differences over 0.3 eV between those cases, r²SCAN+rVV10 had the right sign in 3, and was off by 0.45 eV (55%) on average. One reference was measured in supercritical CO₂, and one is our slope through two measured rates. No barrier of a metal precursor, or on a nitride, was checked. As a rough test of energies, one molecule's ligand exchanges in r²SCAN+rVV10 released this share of a whole cycle's measured heat, which includes the film's condensation: 72% for Al₂O₃. RPBE has no dispersion term, so can put a state that dispersion binds, as it does a large adsorbed molecule, far too high. The methods' agreement is therefore also counted without it. A value “on a cluster” is a hybrid's on the slab, corrected to the named method on a cluster that is cut from it, and so isn't independent of that hybrid's."}], "members": [{"member": "amorphous InGaZnO₄ with 6.9 OH per nm²", "note": "Its own record lists a doubt. Its step draws two distant sites together, and its energies may be far lower at a closer pair. Its largest rise ends at a product far above its lowest. It lies at whichever site of one amorphous patch its own search chose, so a difference from another member can be that of their sites.", "r²SCAN+rVV10": 1.61, "HSE06-D3(BJ)": 1.68, "rev-vdW-DF2": 1.49, "RPBE": 1.09, "ωB97M-V": 1.65}, {"member": "amorphous SiO₂ with 4.1 OH per nm²", "note": "Its own record lists a doubt. Its step draws two distant sites together, and its energies may be far lower at a closer pair. Its first exchange was kept to paired silanols, and so may be at another site than that exchange's own record has. It lies at whichever site of one amorphous patch its own search chose, so a difference from another member can be that of their sites.", "r²SCAN+rVV10": 0.56, "CCSD(T) on a cluster": 0.59, "HSE06-D3(BJ)": 0.61, "rev-vdW-DF2": 0.52, "RPBE": 0.53, "ωB97M-V": 0.62}, {"member": "hydroxylated α-Al₂O₃(0001), with 15.3 bridging OH per nm²", "note": "Its own record lists a doubt.", "r²SCAN+rVV10": 0.81, "HSE06-D3(BJ)": 0.81, "rev-vdW-DF2": 0.76, "RPBE": 1.02, "ωB97M-V": 0.92}, {"member": "β-Si₃N₄(0001) with 6.0 NH₂ and 6.0 NH per nm²", "r²SCAN+rVV10": 1.9, "CCSD(T) on a cluster": 2.03, "HSE06-D3(BJ)": 1.83, "rev-vdW-DF2": 1.86, "RPBE": 2.34, "ωB97M-V": 2.04}], "agreement": {"margin": 0.03, "all methods but RPBE and CCSD(T) on a cluster": {"on_each_member's_sign": {"agree": 4, "disagree": 0}, "on_each_pair's_order": {"agree": 6, "disagree": 0}}, "all methods": {"on_each_member's_sign": {"agree": 4, "disagree": 0}, "on_each_pair's_order": {"agree": 6, "disagree": 0}}, "HSE06-D3(BJ) against r²SCAN+rVV10": {"on_each_member's_sign": {"agree": 4, "disagree": 0}, "on_each_pair's_order": {"agree": 6, "disagree": 0}, "mean_difference": 0.0125, "mean_absolute_difference_as_percent_of_the_mean_size": 3.9, "mean_absolute_difference_in_changes_between_members_as_percent_of_their_mean_size": 9.8}, "rev-vdW-DF2 against r²SCAN+rVV10": {"on_each_member's_sign": {"agree": 4, "disagree": 0}, "on_each_pair's_order": {"agree": 6, "disagree": 0}, "mean_difference": -0.0625, "mean_absolute_difference_as_percent_of_the_mean_size": 5.1, "mean_absolute_difference_in_changes_between_members_as_percent_of_their_mean_size": 5.2}, "ωB97M-V against r²SCAN+rVV10": {"on_each_member's_sign": {"agree": 4, "disagree": 0}, "on_each_pair's_order": {"agree": 6, "disagree": 0}, "mean_difference": 0.0875, "mean_absolute_difference_as_percent_of_the_mean_size": 7.2, "mean_absolute_difference_in_changes_between_members_as_percent_of_their_mean_size": 7.3}, "RPBE against r²SCAN+rVV10": {"on_each_member's_sign": {"agree": 4, "disagree": 0}, "on_each_pair's_order": {"agree": 6, "disagree": 0}, "mean_difference": 0.025, "mean_absolute_difference_as_percent_of_the_mean_size": 24.6, "mean_absolute_difference_in_changes_between_members_as_percent_of_their_mean_size": 64.7}, "CCSD(T) on a cluster against r²SCAN+rVV10": {"on_each_member's_sign": {"agree": 2, "disagree": 0}, "on_each_pair's_order": {"agree": 1, "disagree": 0}, "mean_difference": 0.08, "mean_absolute_difference_as_percent_of_the_mean_size": 6.5, "mean_absolute_difference_in_changes_between_members_as_percent_of_their_mean_size": 7.5}}}, {"quantity": "the reaction energy, in eV", "methods_and_checks": [{"for": ["amorphous InGaZnO₄ with 6.9 OH per nm²", "hydroxylated α-Al₂O₃(0001), with 15.3 bridging OH per nm²"], "about": "Plane-wave PAW DFT on slabs in the DFT code, with no zero-point terms. A learned potential proposed the structures, r²SCAN+rVV10 converged them, and any other method is a single point on those. This sort of step missed our check against measurements. Against 4 measured apparent activation energies, of silanes with silica's OH and of water with Al–CH₃, with zero-point terms added, r²SCAN+rVV10 was off by 0.27 eV on average (31% of their mean size), and too low in 2. On the same structures the error was 0.26 eV (30%) in HSE06-D3(BJ), 0.28 eV (33%) in rev-vdW-DF2, 0.48 eV (56%) in RPBE. Of 5 differences over 0.3 eV between those cases, r²SCAN+rVV10 had the right sign in 3, and was off by 0.45 eV (55%) on average. One reference was measured in supercritical CO₂, and one is our slope through two measured rates. No barrier of a metal precursor, or on a nitride, was checked. As a rough test of energies, one molecule's ligand exchanges in r²SCAN+rVV10 released this share of a whole cycle's measured heat, which includes the film's condensation: 72% for Al₂O₃. RPBE has no dispersion term, so can put a state that dispersion binds, as it does a large adsorbed molecule, far too high. The methods' agreement is therefore also counted without it."}, {"for": ["amorphous SiO₂ with 4.1 OH per nm²", "β-Si₃N₄(0001) with 6.0 NH₂ and 6.0 NH per nm²"], "about": "Plane-wave PAW DFT on slabs in the DFT code, with no zero-point terms. A learned potential proposed the structures, r²SCAN+rVV10 converged them, and any other method is a single point on those. This sort of step missed our check against measurements. Against 4 measured apparent activation energies, of silanes with silica's OH and of water with Al–CH₃, with zero-point terms added, r²SCAN+rVV10 was off by 0.27 eV on average (31% of their mean size), and too low in 2. On the same structures the error was 0.26 eV (30%) in HSE06-D3(BJ), 0.28 eV (33%) in rev-vdW-DF2, 0.48 eV (56%) in RPBE. Of 5 differences over 0.3 eV between those cases, r²SCAN+rVV10 had the right sign in 3, and was off by 0.45 eV (55%) on average. One reference was measured in supercritical CO₂, and one is our slope through two measured rates. No barrier of a metal precursor, or on a nitride, was checked. As a rough test of energies, one molecule's ligand exchanges in r²SCAN+rVV10 released this share of a whole cycle's measured heat, which includes the film's condensation: 72% for Al₂O₃. RPBE has no dispersion term, so can put a state that dispersion binds, as it does a large adsorbed molecule, far too high. The methods' agreement is therefore also counted without it. A value “on a cluster” is a hybrid's on the slab, corrected to the named method on a cluster that is cut from it, and so isn't independent of that hybrid's."}], "members": [{"member": "amorphous InGaZnO₄ with 6.9 OH per nm²", "note": "Its own record lists a doubt. Its step draws two distant sites together, and its energies may be far lower at a closer pair. Its largest rise ends at a product far above its lowest. It lies at whichever site of one amorphous patch its own search chose, so a difference from another member can be that of their sites.", "r²SCAN+rVV10": 0.17, "HSE06-D3(BJ)": 0.24, "rev-vdW-DF2": 0.2, "RPBE": -0.67, "ωB97M-V": 0.2}, {"member": "amorphous SiO₂ with 4.1 OH per nm²", "note": "Its own record lists a doubt. Its step draws two distant sites together, and its energies may be far lower at a closer pair. Its first exchange was kept to paired silanols, and so may be at another site than that exchange's own record has. It lies at whichever site of one amorphous patch its own search chose, so a difference from another member can be that of their sites.", "r²SCAN+rVV10": 0.11, "HSE06-D3(BJ)": 0.2, "rev-vdW-DF2": 0.14, "RPBE": -1.01, "ωB97M-V": 0.18}, {"member": "hydroxylated α-Al₂O₃(0001), with 15.3 bridging OH per nm²", "note": "Its own record lists a doubt.", "r²SCAN+rVV10": 0.46, "HSE06-D3(BJ)": 0.47, "rev-vdW-DF2": 0.43, "RPBE": -0.49, "ωB97M-V": 0.48}, {"member": "β-Si₃N₄(0001) with 6.0 NH₂ and 6.0 NH per nm²", "r²SCAN+rVV10": 0.69, "CCSD(T) on a cluster": 0.66, "HSE06-D3(BJ)": 0.63, "rev-vdW-DF2": 0.65, "RPBE": 0.08, "ωB97M-V": 0.66}], "agreement": {"margin": 0.03, "all methods but RPBE and CCSD(T) on a cluster": {"on_each_member's_sign": {"agree": 4, "disagree": 0}, "on_each_pair's_order": {"agree": 5, "disagree": 0, "too_close_to_tell": 1}}, "all methods": {"on_each_member's_sign": {"agree": 1, "disagree": 3}, "on_each_pair's_order": {"agree": 5, "disagree": 0, "too_close_to_tell": 1}}, "HSE06-D3(BJ) against r²SCAN+rVV10": {"on_each_member's_sign": {"agree": 4, "disagree": 0}, "on_each_pair's_order": {"agree": 6, "disagree": 0}, "mean_difference": 0.0275, "mean_absolute_difference_as_percent_of_the_mean_size": 16.1, "mean_absolute_difference_in_changes_between_members_as_percent_of_their_mean_size": 25.1}, "rev-vdW-DF2 against r²SCAN+rVV10": {"on_each_member's_sign": {"agree": 4, "disagree": 0}, "on_each_pair's_order": {"agree": 6, "disagree": 0}, "mean_difference": -0.0025, "mean_absolute_difference_as_percent_of_the_mean_size": 9.1, "mean_absolute_difference_in_changes_between_members_as_percent_of_their_mean_size": 13.3}, "ωB97M-V against r²SCAN+rVV10": {"on_each_member's_sign": {"agree": 4, "disagree": 0}, "on_each_pair's_order": {"agree": 5, "disagree": 0, "too_close_to_tell": 1}, "mean_difference": 0.0225, "mean_absolute_difference_as_percent_of_the_mean_size": 10.5, "mean_absolute_difference_in_changes_between_members_as_percent_of_their_mean_size": 15.3}, "RPBE against r²SCAN+rVV10": {"on_each_member's_sign": {"agree": 1, "disagree": 3}, "on_each_pair's_order": {"agree": 6, "disagree": 0}, "mean_difference": -0.88, "mean_absolute_difference_as_percent_of_the_mean_size": 246.2, "mean_absolute_difference_in_changes_between_members_as_percent_of_their_mean_size": 80.8}}}]}